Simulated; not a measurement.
{"formula": "AgCd2GaS4", "space_group": "I-42m", "property": "Raman spectrum", "method": {"name": "harmonic modes at Γ, from force constants, Born charges and Raman tensors by perturbation theory in r²SCAN, with Placzek's formula for a powder's areas at 532 nm and 300 K, off resonance", "program": "The DFT code, with our own scripts for the modes, their symmetries and their areas", "known_error": "In our tests on 40 insulators, half of 110 measured Raman lines were met within 1.4%, and nine in ten within 7%; the line of largest area was the one that is measured strongest in 8 of 10 crystals (whose spectra we took from memory), and no efficiency was set against a measured one."}, "notes": ["Strongest means of largest area. Widths aren't calculated, and a narrow line may stand taller.", "Only a few kinds of bond are examined in naming a mode's motion, so it may also stretch others.", "The remaining notes are on the crystal's structure and ground state.", "r²SCAN puts Cu's and Ag's filled d levels too high, so such a compound's gap is typically 0.6 to 1.1 eV too narrow, and can close."], "caution": "Some of these results are doubtful; see the notes after them.", "values": {"lines_allowed_by_symmetry": 14, "strongest_line_cm-1": 249, "strongest_line_percent_of_area": 42, "strongest_line_efficiency_1e-9_per_cm_per_sr": 930, "total_efficiency_1e-9_per_cm_per_sr": 2200, "lines": [{"frequency_cm-1": 42, "symmetry": "E", "area_percent_of_strongest": null, "kinetic_energy_and_motion": "Ag 52%, Cd 35%"}, {"frequency_cm-1": 56, "symmetry": "B2", "area_percent_of_strongest": 32, "kinetic_energy_and_motion": "Ag 74%"}, {"frequency_cm-1": 62, "symmetry": "B1", "area_percent_of_strongest": "<1", "kinetic_energy_and_motion": "Cd 92%"}, {"frequency_cm-1": 88, "symmetry": "E", "area_percent_of_strongest": 3, "kinetic_energy_and_motion": "Cd 70%, Ga 20%"}, {"frequency_cm-1": 137, "symmetry": "E", "area_percent_of_strongest": 30, "kinetic_energy_and_motion": "Cd 28%, Ga 28%, Ag 25%"}, {"frequency_cm-1": 169, "symmetry": "B2", "area_percent_of_strongest": 1, "kinetic_energy_and_motion": "Ga 46%, Cd 41%"}, {"frequency_cm-1": 210, "symmetry": "B2", "area_percent_of_strongest": 19, "kinetic_energy_and_motion": "S 82%"}, {"frequency_cm-1": 240, "symmetry": "E", "area_percent_of_strongest": 16, "kinetic_energy_and_motion": "S 77%"}, {"frequency_cm-1": 249, "symmetry": "A1", "area_percent_of_strongest": 100, "kinetic_energy_and_motion": "S 100%"}, {"frequency_cm-1": 263, "symmetry": "E", "area_percent_of_strongest": 2, "kinetic_energy_and_motion": "S 79%"}, {"frequency_cm-1": 304, "symmetry": "B1", "area_percent_of_strongest": "<1", "kinetic_energy_and_motion": "S 92%"}, {"frequency_cm-1": 332, "symmetry": "B2", "area_percent_of_strongest": "<1", "kinetic_energy_and_motion": "S 78%, Ga 22%; stretches Ga–S"}, {"frequency_cm-1": 338, "symmetry": "A1", "area_percent_of_strongest": 32, "kinetic_energy_and_motion": "S 100%; stretches Ga–S"}, {"frequency_cm-1": 338, "symmetry": "E", "area_percent_of_strongest": "<1", "kinetic_energy_and_motion": "S 78%, Ga 21%; stretches Ga–S"}], "optical_modes_by_where_symmetry_allows_them": {"Raman": "2A1 + 2B1", "Raman and infrared": "4B2 + 6E", "neither Raman nor infrared": "A2"}, "mean_electronic_permittivity": 5.8}, "structure": {"cell": {"a": 5.829, "c": 11.036}, "sites": [["Ag", "2a", 0, 0, 0], ["Cd", "4d", 0, 0.5, 0.25], ["Ga", "2b", 0, 0, 0.5], ["S", "8i", 0.2292, 0.2292, 0.3834]], "relaxed_in": "r²SCAN", "starting_structure": "a calculated one from the Alexandria database"}, "ground_state": {"method": "r²SCAN", "program": "dft", "energy_above_hull_meV_per_atom": 1, "magnetic_order": "none"}, "notes_on_the_results": {"notes": ["Its lines under 50 cm⁻¹ aren't counted among the strongest, in the shares or in the efficiencies. They lie close to the laser's own line, and their areas go nearly as the inverse square of an unsure frequency. As calculated, and in percent of the strongest line above 50 cm⁻¹, the area is under 1 at 42 cm⁻¹.", "In the vibration at 249 cm⁻¹, with the largest move of an atom taken as 0.1 Å, the first-order changes of length include +0.02 Å for Ga–S (2.29 Å long), +0.04 Å for Cd–S (2.54 Å long) and −0.10 Å for Ag–S (2.58 Å long).", "With a least direct gap of only 1.45 eV in r²SCAN, the Raman strengths are rough, and in our test a gap of 1.2 eV gave ZnO the wrong strongest line. They grow fast as a gap narrows, so any error in the gap shows in them, and a laser of 2.33 eV that is near the real gap, or above it, gives other strengths, by resonance.", "Polar modes are given at their transverse frequencies, with only the Raman area that is scattered within about 15 cm⁻¹ of those. Their longitudinal and oblique waves scatter at other frequencies, up to 362 cm⁻¹, and are left out of the lines, the total and the shares.", "A separate calculation of its harmonic spectrum, by frozen waves, found no imaginary mode at its own wavevectors."]}, "run_times": {"this_property": ["r²SCAN DFPT Γ-point phonons, permittivity and Born charges with their ground state (8 atoms, 147 k-points, further k-points of its own for the field's response): 43 s on 16 vCPUs (AMD EPYC).", "r²SCAN DFPT Raman tensors and χ⁽²⁾ with their ground state (8 atoms, 4×4×4 k-mesh, 8×8×8 k-mesh for the density and further k-points of its own for the field's response): 4.1 min on 16 vCPUs (AMD EPYC).", "Together these used 77 vCPU-minutes."]}}